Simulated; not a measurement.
{"formula": "Al2Si4O11", "space_group": "P-1", "property": "core-level binding energy in X-ray photoemission", "of": {"line": "Al 2p3/2"}, "method": {"name": "HSE06 without the valence electrons' spin–orbit coupling, with a core electron taken out of one atom in a supercell of 68 atoms, and the valence electrons relaxed (ΔSCF)", "program": "dft", "known_error": "In our tests without moments, this calculation in HSE06 missed 25 measured lines of B to Ti by 0.45 eV on average, mostly on the low side."}, "notes": ["The hole leaves the supercell charged. The DFT code adds 0.92 eV for its periodic images, with the electrons' permittivity of 2.3 to 2.4 that it gives in r²SCAN.", "Counted from the valence band's top, an energy tells as much of that top as of the atom's charge, and a spectrum that is counted from the Fermi level would lie higher.", "The energies are the calculation's own, with no measured line to set their scale. In the supercell, the DFT code's search for a lower state of the electrons was off. Satellites, vibrations and surfaces are left out.", "The remaining notes are on the crystal's structure and ground state.", "The gap in r²SCAN+rVV10 is typically 20 to 30% too narrow, by our tests."], "structure": {"cell": {"a": 5.181, "b": 5.188, "c": 9.363, "alpha": 85.86, "beta": 79.26, "gamma": 61.36}, "sites": [["Al", "2i", 0.1879, 0.1873, -0.0002], ["Si", "2i", 0.2325, 0.5103, 0.7021], ["Si", "2i", 0.4128, 0.137, 0.2993], ["O", "1a", 0, 0, 0], ["O", "2i", 0.0612, 0.2811, 0.3687], ["O", "2i", 0.1163, 0.4895, 0.8749], ["O", "2i", 0.3998, 0.1813, 0.6319], ["O", "2i", 0.4612, 0.6431, 0.6755], ["O", "2i", 0.449, 0.0757, 0.1259]], "relaxed_in": "r²SCAN+rVV10", "starting_structure": "a measured one from the Crystallography Open Database"}, "values": {"binding_energy_from_the_valence_band_top_eV": 71.7, "counted_from": "the valence band's top"}, "ground_state": {"method": "r²SCAN+rVV10", "program": "dft", "energy_above_hull_meV_per_atom": 55, "magnetic_order": "none"}, "notes_on_the_results": {"notes": ["The same calculation in plain r²SCAN gives 74.10 eV. Part of that difference is the core's own, and alike in all of the element's crystals."]}, "run_times": {"this_property": ["HSE06 single point (17 atoms, 32 k-points): 41 s on 16 vCPUs (AMD EPYC).", "r²SCAN DFPT permittivity and Born charges with their ground state (17 atoms, 60 k-points): 35 s on 16 vCPUs (AMD EPYC).", "pydefect, image-charge correction: 2 s on 4 vCPUs (AMD EPYC).", "HSE06 ΔSCF core-level binding energy from a ground state and a spin-polarised core-hole run (68 atoms, 8 k-points): 9.4 min on 32 vCPUs (AMD EPYC).", "r²SCAN+rVV10 single point (17 atoms, 32 k-points): 7 s on 4 vCPUs (AMD EPYC).", "r²SCAN single point (17 atoms, 32 k-points): 4 s on 4 vCPUs (AMD EPYC).", "r²SCAN ΔSCF core-level binding energy from a ground state and a spin-polarised core-hole run (68 atoms, 8 k-points): 35 s on 16 vCPUs (AMD EPYC).", "Together these used 5.5 vCPU-hours."]}}